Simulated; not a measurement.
{"film": "amorphous In–Ga–Sn–Zn oxide (In:Ga:Sn:Zn = 2:1:1:2)", "atoms_in_a_cell": {"In": 20, "Ga": 10, "Sn": 10, "Zn": 20, "O": 85}, "method": "Plane-wave PAW calculations in our DFT code, on periodic amorphous cells of 52 to 72 metal atoms, which a learned potential quenched and r²SCAN relaxed. The other methods are single points there, and the nuclei are at rest. DD-PBE0 has 1/ε∞ of exact exchange, and HISS is a double range-separated hybrid. DD-RSH-CAM has Thomas and Fermi's range here, counting any filled outer d shells, which isn't fitted to ε(q) as the published method's is. In the gaps that share is 0.259 and that range 1.29 Å⁻¹, while for ε∞ DD-PBE0's share is 1.11 over r²SCAN's ε∞ of the cell. The structures are from the one k-point (¼, ¼, ¼), and the levels and masses from a 2×2×2 mesh that includes Γ. Permittivities are by perturbation theory, with the field on a shifted 2×2×2 mesh in r²SCAN, and at that one k-point in DD-PBE0, which lowered a hybrid's ε∞ by 1% in a cell of InGaZnO₄. The middle of the smooth cutoff is at 540 eV, or 510 in the hybrids and 570 in TASK, and the ageing's trials were at 330.", "film's_making": "The film is modelled by 6 cubic and periodic cells of 145 atoms, with no surface and no hydrogen of their own. They're fully oxidised (In at +3, Ga at +3, Sn at +4, Zn at +2), so no cation dopes them, and they have no carriers. A learned potential cooled each from a melt, at 30 K/ps from 1,900 to 700 K, at no pressure. Its cations began mixed at random, and cells so small can't show whether they would separate. 1 more of this film's cells was dropped for beginning to crystallise. r²SCAN relaxed the cells to zero pressure, though a cube keeps a shear stress, mostly of 1 to 2 GPa, and aged them: it put a vacancy (neutral, and +2) or a proton at each O, or a hydride beside each metal atom, relaxed, undid that and relaxed again, and kept forms that were over 0.04 eV lower with no O–O or metal–metal bond. A wider search can still find lower ones. A sputtered or ALD film isn't made so, and its structure may differ.", "definitions": "The gap is from the highest filled level to the lowest empty one. The former is a localised tail state, so it isn't a Tauc gap. An edge's zero is the electrostatic potential within 0.5 Å of the O nuclei, less the free atom's, as a mean. It depends on the PAW datasets, so only changes between films in one method mean anything. Those aren't band offsets, since the zero moves with O's neighbours, as a core level does. The mass is the mean of three at the conduction band's minimum, with no carriers. The ions' part is harmonic and at fixed strain, and one soft mode can raise it greatly, so a film's is its cells' median. A metal atom is bonded to each O within 2.65 Å for In, 2.4 Å for Ga, 2.6 Å for Sn and 2.5 Å for Zn. The number of atoms that a state is spread over is the inverse of the sum of their shares' squares. Bragg strength is the mean of the three largest |⟨exp(ik·r)⟩|², and crystal-like atoms are counted by Steinhardt's q₆, each for the more ordered of the cations and the anions. A cell that passed 0.35 or 25% was dropped.", "known_errors": "The following tests are of the same methods in amorphous In–Ga–Zn oxides, and not in this film. In one cell of InGaZnO₄, Γ alone gave gaps within 0.05 eV (1.1%) of this mesh's in r²SCAN, TASK, HSE06, PBE0, DD-RSH-CAM and G₀W₀, and finer meshes raised r²SCAN's ε∞ by 0.4%. G₀W₀'s gap there, at Γ, was 21% wider from HSE06 than from r²SCAN. Before any ageing, eight cells of InGaZnO₄ that were three times as large had mean gaps at Γ 11 ± 4% narrower in r²SCAN and 7 ± 2% in HSE06 than eight of 168 atoms (with standard errors). So the gap isn't converged in size, probably since a larger cell holds a deeper tail state. In r²SCAN those cells were 1.3 ± 0.8% denser, and their mean bonds 0.1 to 0.2% longer. For ten cells drawn at random across the films, r²SCAN in VASP (at 600 eV, with its own PAW datasets) gave gaps at Γ 1.2 to 2.7% narrower than our DFT code's, and pressures of 0.8 to 1.1 GPa, which our DFT code's stiffnesses turn into 0.8 to 1.2% more volume. With harder datasets, at 750 eV and Γ alone, one of them had −0.6 GPa.", "lab_check": "Measured amorphous oxides with Sn, Si or Mg were compared with the nearest of our films, or with a mean of two. Films with W, Al, Hf or any other added cation weren't checked, nor were any masses, edges or permittivities. Four densities, of In–Si and In–Sn oxides, were 7.2% off in r²SCAN (root mean square), and their changes by 60% of the measured ones, which misses our bars of 5 and 50%. In–Si's three were 5 to 9% too high and In–Sn's 4% too low, but they were measured in different ways. With no bar set, ours were 16 and 21% denser than an ALD Sn–Zn oxide and SnO₂ from solution. The peaks of nine In–O, Sn–O and Zn–O bond lengths were 0.8% off (root mean square), within our bar of 2%. Against six measured gaps of oxides with Sn or Mg, HSE06's were 17 to 45% too narrow (31% on average), which misses our bar of 15%, r²SCAN's 63% and TASK's 36%, while DD-RSH-CAM's were on average 18% too wide. HISS's and DD-PBE0's were 12 and 15% off, either way (root mean squares). No method gave the changes from film to film better than guessing none, though the papers' ways of reading a gap differ by about as much as their films do. A measured gap is an extrapolated onset, which leaves out the tail states that set these.", "cell": 5, "structure_in_r²SCAN": {"cube's_side_Å": 12.1197, "positions_Å": ["In 11.097 0.792 3.186", "In 10.299 3.750 7.817", "In 10.775 7.138 6.457", "In 1.425 3.016 0.225", "In 7.844 9.386 7.473", "In 2.814 11.270 8.070", "In 9.721 4.197 4.798", "In 5.437 8.221 9.727", "In 10.593 1.285 11.997", "In 10.605 10.448 5.177", "In 7.656 11.160 0.136", "In 10.580 9.622 11.204", "In 3.933 2.483 10.184", "In 2.031 9.248 10.896", "In 6.232 12.118 8.223", "In 1.105 4.249 6.697", "In 3.813 4.618 5.057", "In 7.686 6.162 8.485", "In 1.889 11.903 4.496", "In 3.032 6.203 11.512", "Ga 0.778 4.760 9.961", "Ga 6.647 6.008 5.666", "Ga 9.409 4.114 10.618", "Ga 12.081 9.945 8.174", "Ga 0.415 10.012 1.787", "Ga 11.074 4.005 2.152", "Ga 9.447 9.971 2.121", "Ga 1.508 7.436 8.399", "Ga 8.840 7.235 0.181", "Ga 4.960 4.376 1.992", "Sn 0.690 1.317 9.425", "Sn 4.824 7.635 3.898", "Sn 4.711 11.119 10.893", "Sn 4.562 5.050 8.460", "Sn 10.840 7.223 3.167", "Sn 1.477 2.738 3.669", "Sn 9.406 12.050 9.188", "Sn 1.481 8.828 5.212", "Sn 8.294 0.658 5.849", "Sn 6.464 5.186 11.733", "Zn 8.261 2.902 1.444", "Zn 5.046 1.584 0.802", "Zn 7.881 5.677 2.797", "Zn 2.709 8.540 2.004", "Zn 4.150 10.834 2.284", "Zn 8.342 8.037 4.789", "Zn 7.976 0.508 2.749", "Zn 1.923 5.707 2.702", "Zn 5.041 1.443 3.909", "Zn 11.593 0.928 6.727", "Zn 4.113 7.933 6.728", "Zn 7.020 2.923 8.398", "Zn 4.770 10.908 5.575", "Zn 7.192 1.841 11.024", "Zn 5.595 8.421 0.609", "Zn 3.872 2.076 6.962", "Zn 10.735 6.752 9.505", "Zn 2.210 0.034 0.240", "Zn 6.713 3.027 5.428", "Zn 0.169 6.782 0.475", "O 6.923 7.145 0.221", "O 9.467 11.667 11.300", "O 7.518 4.625 4.783", "O 4.215 5.590 3.181", "O 10.981 11.059 1.965", "O 7.426 7.416 6.517", "O 7.091 1.370 4.219", "O 9.642 6.404 4.630", "O 1.299 3.039 10.200", "O 9.360 11.959 4.333", "O 0.041 2.579 7.650", "O 2.748 11.182 10.675", "O 9.585 1.345 1.851", "O 4.755 2.625 2.393", "O 5.050 3.010 8.497", "O 2.172 7.603 6.664", "O 9.763 9.018 3.649", "O 1.029 5.557 8.347", "O 11.559 2.960 3.691", "O 8.500 5.517 11.348", "O 2.271 10.375 1.422", "O 2.049 3.797 2.088", "O 1.721 9.508 8.748", "O 4.167 7.084 8.430", "O 1.057 5.166 11.733", "O 4.625 5.385 0.474", "O 11.904 0.129 5.033", "O 4.044 8.236 11.352", "O 10.755 1.397 9.712", "O 11.771 7.914 8.266", "O 12.070 7.508 4.787", "O 6.195 9.916 11.504", "O 6.801 7.096 3.832", "O 1.754 4.570 4.635", "O 5.900 3.255 11.297", "O 2.750 7.847 3.873", "O 7.795 10.839 8.991", "O 6.318 4.994 7.297", "O 6.005 5.845 9.866", "O 7.061 11.112 6.352", "O 4.504 11.785 0.682", "O 0.339 9.896 11.903", "O 9.020 9.217 0.424", "O 6.859 4.448 1.587", "O 10.608 10.309 9.241", "O 4.446 0.124 7.035", "O 11.517 3.050 0.693", "O 0.572 0.848 11.538", "O 9.797 0.031 7.150", "O 2.606 10.493 5.948", "O 7.019 1.043 0.741", "O 11.905 5.646 2.349", "O 2.675 1.251 8.784", "O 11.227 4.851 6.237", "O 3.202 4.256 7.063", "O 7.822 10.808 2.171", "O 1.632 7.309 10.283", "O 7.874 1.288 9.322", "O 10.990 4.622 9.805", "O 1.168 0.950 2.714", "O 2.116 6.968 1.176", "O 9.672 6.205 7.983", "O 2.181 1.799 5.284", "O 9.321 4.091 2.713", "O 11.789 8.279 1.755", "O 7.393 8.134 9.125", "O 4.800 6.374 5.577", "O 8.970 2.731 11.690", "O 4.780 10.212 9.017", "O 3.388 4.674 10.049", "O 4.112 11.851 3.903", "O 6.919 1.702 6.888", "O 9.264 6.783 1.914", "O 9.494 8.994 6.264", "O 10.544 7.417 11.292", "O 0.557 11.869 8.104", "O 5.007 9.006 5.402", "O 9.424 2.590 6.101", "O 4.792 2.826 5.291", "O 0.883 10.099 3.712", "O 8.504 4.019 8.947", "O 5.375 0.693 10.141", "O 4.729 8.875 2.258", "O 0.001 9.718 6.356", "O 3.195 1.894 12.047"], "greatest_shear_stress_from_being_held_cubic_GPa": 1.6}, "network_in_r²SCAN": {"percent_of_atoms_by_their_number_of_bonds": {"In": {"5": 35, "6": 55, "7": 10}, "Ga": {"4": 50, "5": 50}, "Sn": {"5": 20, "6": 80}, "Zn": {"4": 40, "5": 55, "6": 5}, "O": {"3": 35, "4": 64, "5": 1}}, "bonds'_quartiles_Å": {"In–O": [2.122, 2.185, 2.265], "Ga–O": [1.84, 1.886, 1.94], "Sn–O": [2.042, 2.068, 2.101], "Zn–O": [1.971, 2.036, 2.117]}, "percent_of_linked_polyhedra_that_share": {"a corner": 72, "an edge": 28, "a face": 0}, "radius_of_a_cell's_widest_void_to_the_nuclei_Å": 2.4, "Bragg_strength": 0.23, "percent_of_crystal-like_atoms": 7, "mean_Bader_charges_e": {"In": 1.94, "Ga": 1.95, "Sn": 2.52, "Zn": 1.33, "O": -1.3}}, "edge_states_in_HSE06": {"highest_filled": {"atoms_that_it_is_spread_over": 11, "percent_on": {"In": 2, "Ga": 0, "Sn": 1, "Zn": 10, "O": 87}}, "lowest_empty": {"atoms_that_it_is_spread_over": 132, "percent_on": {"In": 21, "Ga": 5, "Sn": 8, "Zn": 14, "O": 52}}}, "warnings_on_these_values": ["permittivities: soft_polar_mode", "DD-PBE0's ε∞: coarse_field_mesh"], "values": {"gap, in eV": {"r²SCAN": 1.31, "TASK": 2.22, "HSE06": 2.38, "HISS": 3.33, "DD-PBE0": 3.16, "DD-RSH-CAM": 3.94}, "valence edge against a reference at the O atoms, in eV": {"r²SCAN": -10.23, "TASK": -10.74, "HSE06": -11.03, "HISS": -12.05, "DD-PBE0": -11.5, "DD-RSH-CAM": -12.29}, "conduction edge against a reference at the O atoms, in eV": {"r²SCAN": -8.92, "TASK": -8.52, "HSE06": -8.64, "HISS": -8.73, "DD-PBE0": -8.34, "DD-RSH-CAM": -8.35}, "electron's effective mass, in m₀": {"r²SCAN": 0.214, "TASK": 0.264, "HSE06": 0.237}, "optical permittivity ε∞": {"r²SCAN": 4.31, "DD-PBE0": 3.87}, "ions' part of the static permittivity": {"r²SCAN": 13.2}, "density, in g/cm³": {"r²SCAN": 6.39}, "mean In–O bond, in Å": {"r²SCAN": 2.205}, "mean Ga–O bond, in Å": {"r²SCAN": 1.902}, "mean Sn–O bond, in Å": {"r²SCAN": 2.077}, "mean Zn–O bond, in Å": {"r²SCAN": 2.068}, "mean number of bonds of In": {"r²SCAN": 5.75}, "mean number of bonds of Ga": {"r²SCAN": 4.5}, "mean number of bonds of Sn": {"r²SCAN": 5.8}, "mean number of bonds of Zn": {"r²SCAN": 4.65}, "mean number of bonds of O": {"r²SCAN": 3.66}}, "ageing_in_r²SCAN": {"trials": 495, "distinct_lower_forms_found,_summed_over_their_rounds": 13, "lower_forms_taken": 1, "each_cell's_fall_in_energy_eV": [0.18], "like_trials_afterwards_at_random_sites": 24, "falls_of_over_0.04_eV_in_those": []}, "note_on_the_runs": "A run of the ageing, or of its test, holds up to about 50 relaxations, of which only the longest gives the steps and atoms below. A figure in a warning there is one run's.", "run_times": ["anneals by molecular dynamics, and relaxations with a learned potential, and not DFT, 3 runs (145 atoms): 117 to 770 s each on one shared H100.", "r²SCAN relaxation of the atoms and the volume, in our DFT code, 2 runs (145 atoms): 47 to 96 s each on 16 vCPUs (AMD EPYC, Intel Xeon).", "rough r²SCAN relaxations that age the cell, in our DFT code, 165 runs (144 to 146 atoms): 172 to 1,508 s each on 8 vCPUs (AMD EPYC, Intel Xeon).", "r²SCAN relaxations of the ageing's lower forms, in our DFT code (145 atoms): 390 s on 16 vCPUs (Intel Xeon).", "permittivities by perturbation theory, in r²SCAN and then DD-PBE0, in our DFT code (145 atoms): 79 s on one H100.", "single points in r²SCAN, TASK, HSE06, HISS, DD-PBE0, DD-RSH-CAM, with the search for lower states, in our DFT code (145 atoms): 147 s on one H100.", "effective masses by perturbation theory, in r²SCAN, TASK and HSE06, in our DFT code (145 atoms): 27 s on one H100.", "r²SCAN relaxations that test the cell's ageing, in our DFT code (146 atoms): 2,246 s on 16 vCPUs (Intel Xeon)."]}